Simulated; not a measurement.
{"formula": "Rh6SnSb", "space_group": "Fm-3m", "property": "Mössbauer parameters", "of": {"nucleus": "121Sb"}, "method": {"name": "r²SCAN", "program": "dft", "known_error": "In our tests its isomer shifts missed 16 measured ones by 0.5 mm/s on average, and its quadrupole couplings missed 83 measured ones of various elements, three of them Sb's, by 10% in the median."}, "notes": ["The parameters are for atoms at rest. Velocities are for the γ ray of 37.13 keV.", "The isomer shift is against InSb, from the density at the nucleus by a straight line that is fitted to the measured shifts of 16 sites. In our tests that line put InSb itself at +0.47 mm/s, and not at zero. How well it ranks similar crystals hasn't been tested.", "The values leave out spin–orbit coupling."], "structure": {"cell": {"a": 7.85}, "sites": [["Rh", "24d", 0, 0.25, 0.25], ["Sn", "4a", 0, 0, 0], ["Sb", "4b", 0.5, 0.5, 0.5]], "relaxed_in": "r²SCAN", "starting_structure": "a calculated one, made by putting other elements into a structure from the Materials Project or the Crystallography Open Database and relaxing it with the learned potential PET-OMat"}, "values": {"sites": {"Sb": {"isomer_shift_mm_per_s": 1.75, "quadrupole_coupling_mm_per_s": 0}}}, "ground_state": {"method": "r²SCAN", "program": "dft", "energy_above_hull_meV_per_atom": 33, "magnetic_order": "none"}, "notes_on_the_results": {"notes": ["By Löwdin's projections, Sb's valence shell holds 1.56 s and 3.10 p electrons. These counts move charge from anions to cations, so they compare only between sites with like neighbours, and to about 0.03 electron. In a few test crystals an s electron was worth about −19 mm/s of shift, and a p electron +1."]}, "run_times": {"this_property": ["r²SCAN single point with electric field gradients, 2 runs (8 atoms): 12 s (12×12×12 k-mesh) and 17 s (15×15×15 k-mesh) on 4 vCPUs (AMD EPYC).", "r²SCAN single point (8 atoms, 9×9×9 k-mesh): 8 s on 4 vCPUs (AMD EPYC).", "Together these used 2.5 vCPU-minutes."]}}